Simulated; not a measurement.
{"reaction": "[TiF(OH)₄(H₂O)]⁻ + H⁺ + e⁻ ⇌ [TiF(OH)₃(H₂O)₂]⁻", "what": "Reduction of Ti(IV) with 1 × fluoride, at a net charge of −1, to Ti(III), with a proton for each electron", "ligand": {"name": "fluoride", "as_a_neutral_molecule": "HF", "SMILES_without_its_movable_protons,_and_with_its_donors_numbered": "[F-:1]"}, "about": "An equilibrium in water at 25 °C and infinite dilution, of the sort that decides what wet etches, cleans and polishes dissolve and keep in solution. A complex here has one central atom, and is given in its lowest form found, with whatever number of bound waters that has. Ions and ligands are crossed to fill series, so many of these species would really precipitate, polymerise or react further, or form too slowly to be seen, and none of that is considered.", "series": ["Reduction of M(IV) with 1 × fluoride, at a net charge of −1, to M(III), with a proton for each electron", "Reduction of Ti(IV) with 1 × L, at a net charge of −1, to Ti(III), with a proton for each electron", "Reduction of Ti(IV) with n × fluoride, at a net charge of −1, to Ti(III), with a proton for each electron", "Reduction of Ti(IV) with 1 × fluoride, at a net charge of q, to Ti(III), with a proton for each electron"], "method": {"solvent": "There are two models of the water, both inside a continuum. The fuller one gives each solute 12 explicit outer waters, beyond any that are bound to its centre. The other has no outer waters. The continuum has no hydrogen bonds, and hydrates small or highly charged ions too weakly, so without outer waters a reaction that neutralises charge is often too favourable by many powers of ten.", "structures": "The learned potential OrbMol-v2, with a cheap continuum and corrections from DFT, searched the number of bound waters, the donors, the protons' places, the shape and the conformation. The lowest forms were then relaxed in B3LYP-D4 by PySCF, in C-PCM water with SMD's radii, with def2-SVP on H to F, def2-TZVP on heavier atoms (less the main groups' f functions), and diffuse functions on N, chalcogens and halogens. They were ranked by their free energy in ωB97M-V, the main method, less 8 kJ/mol for each bound water, which is our estimate of its gain from outer waters. The lowest was given outer waters, as were any close second and any likely form with one or two more bound waters, which may last only among outer ones. The lowest of those was then taken, by that method and the potential's vibrations, or by DFT's own where those were in doubt. It's used in every method. The model with no outer waters uses the form from which that cluster was begun, which needn't be its own lowest. Except under its clusters, a species is described below as it is with no outer waters.", "outer_waters": "The learned potential searched about 250 arrangements of the outer waters on that form, and B3LYP-D4 relaxed the whole of the likeliest cluster in which the solute keeps its protons and ligands. Its vibrations are from one-sided differences of DFT's forces, less the potential's estimate of their anharmonic error. A solute X has the chemical potential of X(H₂O)₁₂, less that of (H₂O)₁₂ at a twelfth of the liquid's concentration. One minimum so stands for the liquid's many arrangements. Bound waters may come off as it relaxes, which leaves more than 12 outer ones, and those further ones are subtracted at water's own chemical potential. The solute's conformation isn't searched again among the waters, so it may keep an inner hydrogen bond that they would really open. A free ligand, or an ion with only water's ligands, usually has the mean of two or three independent searches. Any CCSD(T) value with outer waters is ωB97M-V's, plus what CCSD(T) changes in the reaction without them, in which each proton is for this counted as H₃O⁺ less H₂O. There is none if a species has another form among the waters.", "free_energies": "All methods share the terms for nuclear motion: a rigid rotor with B3LYP-D4's unscaled harmonic vibrations, from differences of its forces, with Grimme's free-rotor entropy for modes under about 100 cm⁻¹. Small imaginary wavenumbers, which waters' nearly free turns often give, count as real. The terms include the spin's multiplicity and the symmetry number, which for a complex and its clusters is that of its donors on the nearest ideal polyhedron, halved if it's chiral and its ligand isn't. A linear complex has the whole molecule's, if that is larger. Other forms, conformers and orbital degeneracy aren't counted. Solutes are at 1 mol/L, and water is the pure liquid.", "stand_ins": "So it searched again, with a closed-shell element standing in for the centre, for the forms and outer waters of [TiF(OH)₄]⁻, and for the forms and outer waters of [TiF(OH)₃(H₂O)₂]⁻. DFT relaxed both results with the real element, and the second was taken if it was clearly lower or a new form.", "energies": "Final energies are single points by PySCF, in the def2-TZVPD basis with density fitting, in SMD's continuum of water at 25 °C, with SMD18's radii for Br and I and at least 2 Å for each metal. Elements past Kr have def2's scalar-relativistic core potentials, and there is no other relativity, no spin–orbit coupling and no counterpoise correction. The second continuum is C-PCM, with 1.2 times the van der Waals radii (1.32 Å for H, and at least 2.4 Å for metals) and no surface tensions. The values in a vacuum are on the same structures. There most ions with two or more negative charges don't bind their last electrons, which only the basis holds in. Open shells are unrestricted. Several fillings of the centre's open shell were tried where its levels lie close.", "water": "With outer waters, a water molecule's chemical potential is the step from (H₂O)₁₂ to (H₂O)₁₃, by the means of about 16 searches of each. Without them, it's that of one molecule in the continuum, at 55.34 mol/L.", "electrons": "The electron is at the standard hydrogen electrode, with H₂ gas at 1 bar calculated in the same method.", "properties": "Charges, spins and Wiberg's bond orders are of ωB97M-V's orbitals in SMD, in intrinsic atomic orbitals that are built on the free atoms' Hartree–Fock orbitals. The frontier levels are that calculation's too, where the lowest empty one is often a diffuse state, and the dipole is about the centre of mass.", "tests": "Of 464 species that were searched again with twice the starts, 13 came out over 14 kJ/mol lower with outer waters, which is 2.5 powers of ten in a constant, and 13 as much higher. The largest fall was 25 kJ/mol. Of 925 searches of outer waters on ions that had several, 1 ended over 25 kJ/mol above their middle one, or the lower of two. Such a stray is left out, but wouldn't be noticed in a complex with a ligand, which nearly always has only one. In 189 reactions with no outer waters, ωB97M-V/def2-QZVPPD was 2.9 kJ/mol from the main method on average (4.2% of their free energies' mean size). In 189 reactions with no outer waters, ωB97M-V by Psi4 was 0.9 kJ/mol from the main method on average (1.3% of their free energies' mean size).", "runs": "The runs below include those on rival forms, whose warnings needn't apply to the forms that are used."}, "results": [{"model": "with 12 outer waters", "equation": "[TiF(OH)₄(H₂O)]⁻ + H⁺ + e⁻ ⇌ [TiF(OH)₃(H₂O)₂]⁻", "known_error": "Against 76 potentials that were measured, or follow from measured constants, ωB97M-V's values with 12 outer waters were 0.20 V off on average (34% of their mean size), with a mean error of +0.12. The other methods' average misses were: PBE0-D3(BJ) 0.19, r²SCAN-D4 0.31, CCSD(T) 0.08 (on 12). Between like-charged cases that differ only in the ion or the ligand, the 104 changes were off by 35% of their measured mean size, and 96% of the 83 of 0.2 V or more had the right sign. Within one oxidation state, the 46 changes were off by 14% of their measured mean size, and 100% of the 35 of 0.2 V or more had the right sign. The check of ωB97M-V, whose marks were 0.3 V, 50% and 85%, was passed. For the 6 with this case's charges, the mean error was +0.17, with a standard deviation of 0.39. Too few have this ion or this ligand to give an error for those.", "scatter": "Independent searches of one solute's outer waters scatter by about 6 kJ/mol, which here is a standard deviation of about 0.08 in the value.", "standard potential against the hydrogen electrode, in V": {"ωB97M-V": -0.31, "PBE0-D3(BJ)": -0.43, "r²SCAN-D4": -0.98}, "agreement": "The 3 methods agree in sign, and span 0.67, or 216% of ωB97M-V's value. They share the structures and the model of the water, whose errors aren't in that spread."}, {"model": "with no outer waters", "equation": "[TiF(OH)₄]⁻ + H₂O + H⁺ + e⁻ ⇌ [TiF(OH)₃(H₂O)₂]⁻", "known_error": "Against 76 potentials that were measured, or follow from measured constants, ωB97M-V's values with no outer waters were 0.47 V off on average (83% of their mean size), with a mean error of +0.43. The other methods' average misses were: PBE0-D3(BJ) 0.36, r²SCAN-D4 0.27, LC-ωPBE-D3(BJ) 0.44, CCSD(T) 0.29 (on 12). Between like-charged cases that differ only in the ion or the ligand, the 104 changes were off by 29% of their measured mean size, and 99% of the 83 of 0.2 V or more had the right sign. Within one oxidation state, the 46 changes were off by 18% of their measured mean size, and 100% of the 35 of 0.2 V or more had the right sign. The check of ωB97M-V, whose marks were 0.3 V, 50% and 85%, was missed. For the 6 with this case's charges, the mean error was +0.29, with a standard deviation of 0.45. Too few have this ion or this ligand to give an error for those.", "standard potential against the hydrogen electrode, in V": {"ωB97M-V": -0.55, "PBE0-D3(BJ)": -0.77, "r²SCAN-D4": -1.21, "LC-ωPBE-D3(BJ)": -0.51}, "agreement": "The 4 methods agree in sign, and span 0.70, or 127% of ωB97M-V's value. They share the structures and the model of the water, whose errors aren't in that spread.", "in_another_continuum": {"ωB97M-V in C-PCM": -0.68}}], "change_per_unit_of_pH_V": -0.059, "free_energy's_parts_kJ_per_mol, with H₂ as the reductant": {"ωB97M-V energy in a vacuum": 78.2, "ωB97M-V SMD solvation": -70.1, "B3LYP-D4 nuclear motion, with spin and symmetry": 45.3, "total with no outer waters": 53.4, "ωB97M-V change to the model with outer waters": -23.9, "total with 12 outer waters": 29.5}, "species": [{"species": "[TiF(OH)₄]⁻", "spin": "singlet", "coordination_number": 5, "shape": "trigonal bipyramidal", "opposite_each_other": ["F and OH"], "bonds_to_the_centre": [{"donor": "F", "B3LYP-D4_lengths_Å": [1.904], "ωB97M-V_bond_orders": [0.59]}, {"donor": "OH", "B3LYP-D4_lengths_Å": [1.876, 1.882, 1.89, 1.894], "ωB97M-V_bond_orders": [0.82, 0.81, 0.79, 0.8]}], "ωB97M-V_charges_e": {"Ti": 1.55, "F": -0.62, "OH, on average": -0.48}, "most_positive_proton": {"on": "O", "ωB97M-V_charge_e": 0.397, "B3LYP-D4_bond_length_Å": 0.97}, "ωB97M-V_levels_eV": {"highest filled": -10.589, "lowest empty": 0.775}, "ωB97M-V_dipole_D": 4.15, "ωB97M-V_SMD_solvation_energy_kJ_per_mol": -288.0, "B3LYP-D4_zero_point_energy_kJ_per_mol": 137.3, "symmetry_number": 3, "searched": {"relaxations by the learned potential": 528, "constitutions ranked by DFT": 25, "forms that DFT began to relax": 16}, "other_forms": [{"form": "[TiOF(OH)₂]⁻", "spin": "singlet", "shape": "tetrahedral", "donors": {"F": 1, "O": 1, "OH": 2}, "free_energy_above_it_with_no_outer_waters_kJ_per_mol": {"ωB97M-V": -11.7, "PBE0-D3(BJ)": -15.4, "r²SCAN-D4": -6.3, "LC-ωPBE-D3(BJ)": -20.5}}, {"form": "[TiOF(OH)₂(H₂O)]⁻", "spin": "singlet", "shape": "trigonal bipyramidal", "donors": {"F": 1, "OH": 2, "O": 1, "H₂O": 1}, "free_energy_above_it_with_no_outer_waters_kJ_per_mol": {"ωB97M-V": 9.6, "PBE0-D3(BJ)": 10.9, "r²SCAN-D4": 13.4, "LC-ωPBE-D3(BJ)": 6.3}}], "B3LYP-D4_harmonic_wavenumbers_cm⁻¹": "74 107 177 216 224 236 260 272 302 327 333 439 475 539 590 592 621 636 656 679 3790 3798 3802 3807", "B3LYP-D4_atoms_Å": "Ti 0.000 0.000 0.000; F 0.724 -1.633 0.659; O 1.110 -0.202 -1.506; O -0.722 1.643 -0.605; O -1.706 -0.780 0.018; O 0.706 0.855 1.531; H 1.226 0.262 2.094; H 1.006 0.472 -2.195; H -2.441 -0.230 -0.295; H -0.164 2.427 -0.720", "forms_compared_with_outer_waters": {"about": "Each is from its own search, and as DFT left it. Their free energies are by ωB97M-V and the learned potential's vibrations, and are unsure by about 10 kJ/mol. ", "forms": [{"form": "[TiF(OH)₄(H₂O)]⁻", "spin": "singlet", "shape": "octahedral", "donors": {"F": 1, "OH": 4, "H₂O": 1}, "free_energy_kJ_per_mol": 0}, {"form": "[TiF(OH)₄]⁻", "spin": "singlet", "shape": "trigonal bipyramidal", "donors": {"F": 1, "OH": 4}, "free_energy_kJ_per_mol": 9}, {"form": "[TiOF(OH)₂]⁻", "spin": "singlet", "shape": "tetrahedral", "donors": {"F": 1, "O": 1, "OH": 2}, "free_energy_kJ_per_mol": 11}]}, "its_clusters_with_outer_waters": [{"its_form_in_this_cluster": {"form": "[TiF(OH)₄(H₂O)]⁻", "spin": "singlet", "shape": "octahedral", "donors": {"F": 1, "OH": 4, "H₂O": 1}}, "hydrogen_bonds_given_to_the_outer_waters": 5, "hydrogen_bonds_taken_from_them": 9, "ωB97M-V_charge_on_them_e": -0.31, "B3LYP-D4_bonds_to_the_centre_Å": {"F": [1.952], "OH": [1.825, 1.85, 1.937, 1.97], "H₂O": [2.595]}, "ωB97M-V_chemical_potential_less_that_with_no_outer_waters_kJ_per_mol": -6.3}], "the_first_cluster's_B3LYP-D4_atoms_Å": "Ti 0.000 0.000 0.000; F 1.694 -0.432 -0.868; O -1.724 0.775 0.424; O 0.689 1.845 0.028; O -0.726 -1.563 -0.675; O 0.460 -0.580 1.668; O -0.570 0.885 -2.371; H -1.747 1.738 0.520; H 1.534 1.996 -0.434; H -0.739 -1.897 -1.604; H 0.274 -0.032 2.481; H -1.343 0.438 -2.790; H -0.870 1.797 -2.164; O 1.532 1.334 -4.028; H 1.285 1.840 -4.816; H 0.699 1.222 -3.501; O -3.130 -2.566 0.237; H -3.664 -1.818 -0.092; H -2.218 -2.285 -0.012; O -0.783 -2.433 -3.293; H 0.099 -2.035 -3.484; H -1.448 -1.751 -3.521; O -0.962 3.453 -1.346; H -0.301 2.982 -0.770; H -0.455 4.131 -1.816; O -2.764 -0.433 -3.387; H -3.290 -0.304 -2.556; H -3.257 0.012 -4.092; O -2.736 0.116 2.871; H -2.422 0.313 1.951; H -3.521 0.670 2.991; O 0.386 3.184 2.328; H 0.511 2.718 1.455; H -0.339 3.809 2.178; O -0.244 0.933 3.791; H -1.192 0.732 3.619; H -0.082 1.801 3.347; O 1.796 -1.409 -3.430; H 1.804 -1.163 -2.480; H 1.793 -0.537 -3.876; O -0.077 -3.195 2.346; H 0.489 -3.365 3.113; H 0.122 -2.261 2.096; O 3.131 1.711 -1.719; H 2.823 0.842 -1.389; H 2.683 1.774 -2.588; O -3.882 -0.069 -0.940; H -3.108 0.306 -0.435; H -4.608 0.560 -0.819"}, {"species": "[TiF(OH)₃(H₂O)₂]⁻", "spin": "doublet", "spins_tried": ["doublet"], "ωB97M-V_⟨S²⟩": 0.752, "coordination_number": 6, "shape": "distorted octahedral", "opposite_each_other": ["F and OH", "H₂O and OH", "H₂O and OH"], "bonds_to_the_centre": [{"donor": "F", "B3LYP-D4_lengths_Å": [1.931], "ωB97M-V_bond_orders": [0.54]}, {"donor": "OH", "B3LYP-D4_lengths_Å": [1.965, 1.983, 1.983], "ωB97M-V_bond_orders": [0.63, 0.64, 0.63]}, {"donor": "H₂O", "B3LYP-D4_lengths_Å": [2.372, 2.375], "ωB97M-V_bond_orders": [0.18, 0.18]}], "ωB97M-V_charges_e": {"Ti": 1.33, "F": -0.67, "H₂O, on average": 0.1, "OH, on average": -0.62}, "ωB97M-V_spin_on_the_centre": 0.97, "most_positive_proton": {"on": "O", "ωB97M-V_charge_e": 0.422, "B3LYP-D4_bond_length_Å": 0.97}, "ωB97M-V_levels_eV": {"highest filled": -6.832, "lowest empty": 0.672}, "ωB97M-V_dipole_D": 11.34, "ωB97M-V_SMD_solvation_energy_kJ_per_mol": -388.9, "B3LYP-D4_zero_point_energy_kJ_per_mol": 227.0, "symmetry_number": 1, "searched": {"relaxations by the learned potential": 264, "constitutions ranked by DFT": 9, "forms that DFT began to relax": 12}, "other_forms": [{"form": "[TiF(OH)₃(H₂O)]⁻", "spin": "doublet", "shape": "trigonal bipyramidal", "donors": {"F": 1, "OH": 3, "H₂O": 1}, "free_energy_above_it_with_no_outer_waters_kJ_per_mol": {"ωB97M-V": 0.7, "PBE0-D3(BJ)": -4.6, "r²SCAN-D4": 1.5, "LC-ωPBE-D3(BJ)": -4.0}}, {"form": "[TiF(OH)₃]⁻", "spin": "doublet", "shape": "tetrahedral", "donors": {"F": 1, "OH": 3}, "free_energy_above_it_with_no_outer_waters_kJ_per_mol": {"ωB97M-V": 6.5, "PBE0-D3(BJ)": -7.4, "r²SCAN-D4": 4.4, "LC-ωPBE-D3(BJ)": -4.6}}], "B3LYP-D4_harmonic_wavenumbers_cm⁻¹": "14i 76 92 119 130 142 156 165 180 195 203 209 214 276 313 342 347 362 451 461 471 474 491 525 548 630 642 1563 1565 3763 3764 3787 3790 3813 3842 3842", "B3LYP-D4_atoms_Å": "Ti 0.000 0.000 0.000; F -1.870 -0.006 0.479; O -0.916 -1.449 -1.643; O 1.658 -0.909 -0.535; O -0.033 -1.746 1.606; O -0.021 1.495 -1.302; O 0.684 1.167 1.450; H 0.798 2.094 1.195; H 2.422 -0.336 -0.691; H -0.904 -2.168 1.668; H -0.291 1.250 -2.199; H -0.360 -2.218 -1.845; H 0.580 -2.464 1.383; H -1.761 -1.818 -1.341", "its_clusters_with_outer_waters": [{"hydrogen_bonds_given_to_the_outer_waters": 7, "hydrogen_bonds_taken_from_them": 8, "ωB97M-V_charge_on_them_e": -0.3, "B3LYP-D4_bonds_to_the_centre_Å": {"F": [1.904], "OH": [1.993, 2.01, 2.024], "H₂O": [2.336, 2.359]}, "ωB97M-V_chemical_potential_less_that_with_no_outer_waters_kJ_per_mol": -21.2}], "the_first_cluster's_B3LYP-D4_atoms_Å": "Ti 0.000 0.000 0.000; F -1.869 0.029 0.361; O -0.744 -1.503 -1.658; O 1.847 -0.632 -0.398; O 0.072 -1.868 1.400; O 0.070 1.516 -1.319; O 0.442 1.256 1.524; H 0.343 2.192 1.282; H 2.323 -0.104 -1.062; H -0.808 -2.279 1.591; H -0.379 1.328 -2.162; H -0.138 -2.240 -1.919; H 0.622 -2.552 0.951; H -1.568 -1.954 -1.339; O 2.633 1.685 -2.095; H 1.666 1.677 -1.840; H 2.637 1.603 -3.060; O 1.841 -1.554 3.515; H 2.336 -0.814 3.083; H 1.130 -1.730 2.856; O -0.034 3.823 -0.040; H -0.012 2.996 -0.607; H 0.800 4.277 -0.227; O 0.807 -3.689 -2.258; H 1.368 -3.682 -1.447; H 1.427 -3.577 -2.994; O -2.411 -2.788 1.995; H -2.628 -2.049 2.628; H -2.471 -3.608 2.506; O -2.976 -2.763 -0.714; H -3.040 -3.684 -1.010; H -2.843 -2.815 0.261; O -1.300 0.310 -3.647; H -0.689 0.166 -4.385; H -1.109 -0.422 -3.012; O 2.952 0.445 1.960; H 2.875 -0.072 1.127; H 2.071 0.910 1.924; O -0.375 0.493 3.910; H 0.295 -0.187 4.105; H -0.095 0.837 3.004; O 3.440 -3.578 2.490; H 4.361 -3.279 2.521; H 2.925 -2.867 2.948; O 2.098 -3.193 0.076; H 2.674 -3.375 0.853; H 2.179 -2.215 -0.129; O -2.807 -0.667 3.601; H -1.911 -0.251 3.739; H -3.139 -0.857 4.491"}], "run_times": ["a search by a learned potential (OrbMol-v2, with a cheap continuum), with single points by B3LYP-D4 in C-PCM water in PySCF, 2 runs (3 to 13 atoms): 18 to 126 s each on 8 vCPUs (AMD EPYC).", "relaxation of the likeliest forms by B3LYP-D4 in C-PCM water, in PySCF, 4 runs (13 to 16 atoms): 156 to 751 s each on 8 vCPUs (AMD EPYC, Intel Xeon).", "a search by a learned potential (OrbMol-v2, with a cheap continuum), with single points and forces by B3LYP-D4 in C-PCM water in PySCF, 2 runs (14 to 16 atoms): 152 to 197 s each on 8 vCPUs (AMD EPYC).", "relaxation of the likeliest forms by B3LYP-D4 in C-PCM water, in PySCF, 3 runs (3 to 10 atoms): 17 to 260 s each on 4 vCPUs (AMD EPYC).", "a search by a learned potential (OrbMol-v2, with a cheap continuum and a closed-shell stand-in for the centre), with single points by B3LYP-D4 in C-PCM water in PySCF (10 atoms): 67 s on 8 vCPUs (AMD EPYC).", "a search by a learned potential (OrbMol-v2, with a cheap continuum and a closed-shell stand-in for the centre), with single points and forces by B3LYP-D4 in C-PCM water in PySCF, 2 runs (14 to 16 atoms): 125 to 188 s each on 8 vCPUs (Intel Xeon).", "vibrations by B3LYP-D4 in C-PCM water, in PySCF, 7 runs (2 to 11 atoms): 5 to 353 s each on 4 vCPUs (AMD EPYC).", "def2-TZVPD single points in PySCF, in four functionals in SMD water, and in ωB97M-V also in C-PCM and a vacuum, 12 runs (2 to 14 atoms): 5 to 387 s each on 4 vCPUs (AMD EPYC).", "a search for forms with more bound waters by a learned potential (OrbMol-v2, with a cheap continuum), with single points by B3LYP-D4 in C-PCM water in PySCF (16 atoms): 39 s on 8 vCPUs (Intel Xeon).", "a search of outer waters by a learned potential (OrbMol-v2, with a cheap continuum), 4 runs (43 to 50 atoms): 637 to 994 s each on 32 vCPUs (AMD EPYC, Intel Xeon).", "relaxation with outer waters by B3LYP-D4 in C-PCM water, in PySCF, 8 runs (43 to 50 atoms): 525 to 1,746 s each on 16 vCPUs (AMD EPYC, Intel Xeon).", "a search of outer waters by a learned potential (OrbMol-v2, with a cheap continuum), with a closed-shell stand-in for the centre, 4 runs (43 to 50 atoms): 516 to 1,239 s each on 32 vCPUs (AMD EPYC, Intel Xeon).", "def2-TZVPD single points in PySCF, in three functionals in SMD water, 4 runs (43 to 50 atoms): 747 to 1,848 s each on 16 vCPUs (AMD EPYC, Intel Xeon).", "vibrations with outer waters by B3LYP-D4 in C-PCM water, in PySCF, 5 runs (49 to 50 atoms): 1,505 to 1,758 s each on 32 vCPUs (AMD EPYC, Intel Xeon).", "vibrations by B3LYP-D4 in C-PCM water, in PySCF (14 atoms): 203 s on 16 vCPUs (Intel Xeon).", "relaxation by B3LYP-D4 in C-PCM water, in PySCF (2 atoms): 17 s on 4 vCPUs (AMD EPYC)."]}